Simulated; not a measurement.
{"formula": "Sm2CdGe2", "space_group": "P4/mbm", "property": "Bader charges", "method": {"name": "r²SCAN, with Bader's analysis of the density", "program": "our DFT code", "known_error": "In our tests on ten compounds of lanthanides with 4f in the core, our DFT code's charge on the lanthanide was 0.03 to 0.08 e higher than VASP's, and no other element's differed by more."}, "notes": ["A Bader charge is not an oxidation state: in a salt it's usually smaller, and in an alloy it also counts how the atoms share the space.", "Our own script averages the atoms' charges, and gives any maximum of the density on a bond between two like atoms of a non-metal or metalloid to those atoms.", "Electrons between the atoms, as in an electride, count as an atom's unless the density has a maximum there.", "The remaining notes are on the crystal's structure and ground state.", "Sm is calculated as trivalent, with its 4f electrons held in the core, so their moment and levels are left out. Its PAW file is pslibrary's, regenerated with an added f projector that was set by agreement with VASP."], "structure": {"cell": {"a": 7.404, "c": 4.279}, "sites": [["Sm", "4g", 0.1794, 0.6794, 0], ["Cd", "2b", 0, 0, 0.5], ["Ge", "4h", 0.3804, 0.8804, 0.5]], "relaxed_in": "r²SCAN", "starting_structure": "a calculated one from the Materials Project"}, "values": {"mean_charges_e": {"Sm": 1.42, "Cd": -0.37, "Ge": -1.23}, "mean_basin_volumes_Å3": {"Sm": 20.2, "Cd": 26.1, "Ge": 25.4}}, "ground_state": {"method": "r²SCAN", "program": "our DFT code", "energy_above_hull_meV_per_atom": 0, "magnetic_order_without_4f_moments": "none"}, "run_times": {"this_property": ["Our DFT code, r²SCAN single point with Bader charges (10 atoms, 384 k-points): 34 s on 4 vCPUs (AMD EPYC)."]}}